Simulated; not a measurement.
{"film": "amorphous In–Zn oxide (In:Zn = 5:1)", "defect": "an oxygen vacancy", "method": "Plane-wave PAW DFT in VASP 6.6.1, with the potentials In_d, Ga_d_GW, Zn, O and H, at 450 eV, in a periodic amorphous cell of about 72 metal atoms, made self-consistent at the one k-point (¼, ¼, ¼). Each run begins with a rough one in PBEsol, which in a charged cell gives a BRMIX warning, as it starts from neutral atoms. Every run is a single point at a structure that r²SCAN relaxed in our DFT code, in a cell that a learned potential had quenched. A defect's structure is a minimum from a search about one site. It needn't be the lowest there, nor its charge the stable one. The cell has one defect for about 100 O, and a uniform background cancels any charge. Its O are matched to the perfect film's by the least movement, which also names any vacant site, and a distance from the defect is from the nearest of that site and its H. r²SCAN and LAK are meta-GGAs, and HSE06 is a screened hybrid. A shift is a core electron's binding energy, as XPS sees it, less its element's mean in the perfect cell. An initial-state shift has no hole, and is that of the depth of r²SCAN's 1s level, for the metals too. A shift with the hole comes from the cost in total energy of taking an electron from one atom's O 1s, In 3d, Ga 2p or Zn 2p shell and out of the cell, while the valence electrons relax, without spin, and the atoms and the other core electrons are held. That cost less the 1s level's depth is set against its mean over eight O, or two atoms of that metal, drawn at random from the perfect cell, and the difference is added to the initial-state shift. A defect's cell is aligned with the perfect one on the levels of the half of the atoms that lie furthest from the defect. The atoms described are any hydroxyl's O, the nearest metal to any H on metal and, where electrons are trapped, the nearby metal or pair of metals whose spheres gain most s electrons in r²SCAN. Beside an H, those must also match the metals that hold the electrons in our DFT code. If that leaves no O or no metal, the most changed one is added, which is that within 4 Å whose 1s level the defect moves most, up or down. In, Ga and Zn count as bonded to O within 2.65, 2.35 and 2.5 Å, and to H within 2.45, 2.2 and 2.25, and H to O within 1.3.", "film's_making": "The film is modelled by 7 cubic, periodic and stoichiometric cells of 174 atoms, with no surface and no hydrogen of their own. A learned potential cooled each from a melt, at 30 K/ps from 1,900 to 700 K, at no pressure. Most compositions were cooled more slowly, but those like this one then tend to crystallise. 1 more of this film's cells was dropped for beginning to crystallise. r²SCAN relaxed the cells to zero pressure, though a cube keeps a shear stress of about 1 GPa, and aged them: it put a vacancy (neutral, and +2) or a proton at each O, or a hydride beside each metal atom, relaxed, undid that and relaxed again, and kept any form that was over 0.04 eV lower with no O–O or metal–metal bond. A wider search can still find lower ones. A sputtered or ALD film isn't made so, and its structure may differ.", "known_errors": "An initial-state shift can have the wrong sign beside a defect: in our first 450 or so defects, r²SCAN's hole added 0.4 to 1.0 eV at a hydroxyl, and took 0.3 to 1.0 eV from a metal with trapped electrons, 0.2 ± 0.1 from a hydride's metal and 0.1 ± 0.2 from an O beside a vacancy. Beside a charged defect that was alone, with no free carriers, the shifts would be roughly 0.2 eV higher for each positive charge and lower for each negative one, which can be 100% of them, and that isn't added. The few drawn atoms leave the zero of the shifts with a hole unsure by about 0.04 eV, or 8% of a shift of 0.5 eV. In five defects' cells, a cutoff of 600 eV or four k-points moved r²SCAN's shifts by at most 0.01 eV, or 2% of their mean size. Between gases, such shifts were within about 5% of those of PySCF with all electrons, though each metal had only two or three gases. No larger cell was tried, and no second code has repeated a film.", "lab_check": "Against hydroxyls' measured O 1s shifts in eight crystalline hydroxides and oxyhydroxides, r²SCAN's were 14% (0.16 eV) off on average, mostly too small, which passes our bar of 25%. LAK's and HSE06's were 12% off. In amorphous InGaZnO₄, ZnGa₂O₄ and ZnAl₂O₄, seven separations of O 1s from a metal's line, less the same in that metal's own oxide, were 92% (0.23 eV) off in r²SCAN, which misses that bar, though the sources themselves scatter by 0.1 to 0.3 eV. The shifts of metal–metal bonds in GaSe and InSe had the right sign and were 33% too small, but are too few for a test. No shift at a vacancy or a hydride was checked.", "series": "XPS shifts: oxygen vacancies in amorphous In–Zn oxide (In:Zn = 5:1)", "cell": {"name": "cell 2, site 81", "atoms_with_no_defect": "In60 Zn12 O102", "side_Å": 13.31, "film's_density_g/cm³": 6.63}, "charge": "0", "metals_about_the_vacant_site_in_the_perfect_film": "In4", "atoms_within_4_Å_of_the_defect_or_described_below,_by_their_numbers_in_this_cell,_xyz_in_Å": "the vacant site: 0.00 0.00 0.00; O 152: 1.64 -0.93 0.44; In 57: -0.08 -0.92 1.80; In 17: -0.59 1.56 -1.31; In 30: 0.69 -1.83 -1.26; In 45: 1.55 1.67 0.76; O 131: -1.60 -1.81 0.45; O 119: 0.48 -0.08 -2.48; O 134: 1.10 0.61 2.69; O 96: -2.30 0.39 -2.07; O 110: -1.62 0.19 2.68; O 151: -2.19 2.48 -0.13; O 144: 2.33 2.13 -1.20; In 47: -3.18 -1.14 -0.71; O 140: -0.95 -2.41 -2.55; In 40: -2.97 1.61 1.69; O 98: -0.32 -2.79 2.75; O 92: 1.01 -3.84 -0.47; In 2: -1.30 -0.60 -3.73", "about_this_form": ["In r²SCAN this form's highest filled level lies over the conduction edge or within 0.3 eV of it, so in a larger cell the band may take its electrons.", "The perfect film here is a lower form of the cell, to which the search for this defect led, though the drawn atoms are the first form's."], "atoms": [{"line": "O 1s of atom 152", "is": "the most changed O within 4 Å", "neighbours_(and_how_many_O_each_metal_has)": "In at 2.15 Å (5 O), In at 2.19 Å (5 O), In at 2.23 Å (5 O), In at 2.62 Å (5 O)", "from_the_defect_Å": 1.94, "in_the_perfect_film": "In at 2.07 Å (5 O), In at 2.10 Å (6 O), In at 2.20 Å (6 O)", "moved_from_there_Å": 1.05, "initial-state_shift_in_r²SCAN_eV": 0.55, "of_which_the_change_from_the_perfect_film_eV": 0.87, "shift_with_the_hole_eV": {"r²SCAN": 0.18, "LAK": 0.16, "HSE06": 0.15}}, {"line": "In 3d of atom 17", "is": "a metal with a share of the trapped electrons", "neighbours": "O at 2.08, 2.20, 2.21 and 2.28 Å; nearest metal Zn at 2.98 Å", "from_the_defect_Å": 2.12, "in_the_perfect_film": "O at 2.08, 2.16, 2.18, 2.23, 2.29 and 2.39 Å; nearest metal Zn at 2.92 Å", "moved_from_there_Å": 0.13, "s_electrons_gained_in_r²SCAN": 0.11, "initial-state_shift_in_r²SCAN_eV": 0.23, "of_which_the_change_from_the_perfect_film_eV": 0.26, "shift_with_the_hole_eV": {"r²SCAN": -0.6, "LAK": -0.67, "HSE06": -0.72}}, {"line": "In 3d of atom 45", "is": "a metal with a share of the trapped electrons", "neighbours": "O at 2.11, 2.16, 2.25, 2.34 and 2.62 Å; nearest metal In at 2.98 Å", "from_the_defect_Å": 2.4, "in_the_perfect_film": "O at 2.07, 2.08, 2.12, 2.15 and 2.19 Å; nearest metal In at 3.05 Å", "moved_from_there_Å": 0.88, "s_electrons_gained_in_r²SCAN": 0.06, "initial-state_shift_in_r²SCAN_eV": 0.3, "of_which_the_change_from_the_perfect_film_eV": 0.44, "shift_with_the_hole_eV": {"r²SCAN": -0.48, "LAK": -0.54, "HSE06": -0.6}}], "other_atoms_within_4_Å": {"columns": "the atom (and its neighbours), its distance from the defect in Å, its initial-state shift in r²SCAN, and the change in that from the perfect film, in eV", "rows": ["In 57 (5 O) 2.03 0.33 0.27", "In 30 (5 O, was 6 O) 2.33 0.15 0.17", "O 131 (In3) 2.46 0.48 0.35", "O 119 (In3Zn) 2.52 0.04 0.25", "O 134 (In3Zn) 2.97 0.16 -0.14", "O 96 (In4) 3.12 0.24 0.05", "O 110 (In3Zn) 3.14 0.18 -0.13", "O 151 (In4) 3.32 -0.06 -0.05", "O 144 (In2Zn, was In3Zn) 3.38 -0.54 -0.42", "In 47 (4 O) 3.46 0.48 0.09", "O 140 (In3Zn) 3.64 -0.15 0.06", "In 40 (6 O) 3.77 0.20 -0.16", "O 98 (In4) 3.93 0.36 -0.08", "O 92 (In4) 3.99 0.43 -0.08", "In 2 (6 O) 3.99 -0.02 0.08"]}, "initial-state_shifts_in_r²SCAN_of_the_cell's_101_O": {"mean_change_from_the_perfect_film_of_the_11_within_4_Å_eV": 0.06, "greatest_eV": {"here": 0.77, "at_the_same_sites_in_the_perfect_film": 0.55}, "number_over_+0.8_eV": {"here": 0, "at_the_same_sites_in_the_perfect_film": 0}}, "mean_seconds_for_one_hole_on_16_vCPUs,_with_the_last_two_starting_from_r²SCAN's_orbitals": {"the start in PBEsol": 224, "r²SCAN": 350, "LAK": 477, "HSE06": 2206}, "run_times": ["r²SCAN ground state, with core levels and field gradients, in VASP, 2 runs (173 to 174 atoms): 683 to 698 s each on 16 vCPUs (AMD EPYC).", "single points with a core hole in r²SCAN, then LAK, then HSE06, in VASP, 3 runs (173 atoms): 3,165 to 3,398 s each on 16 vCPUs (AMD EPYC, Intel Xeon).", "LAK ground state, with core levels and field gradients, in VASP (173 atoms): 761 s on 16 vCPUs (Intel Xeon).", "HSE06 ground state, with core levels and field gradients, in VASP (173 atoms): 2,757 s on 16 vCPUs (AMD EPYC)."]}